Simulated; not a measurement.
{"formula": "Fr2ZrW3O12", "space_group": "C2", "property": "point defect", "of": {"defect": "Zr on W's site", "site": ["W", "4c", 0.247, 0.735, 0.9796]}, "method": {"name": "HSE06 supercell at one k-point, with the atoms held where r²SCAN left them after a search in PBEsol, and corrected for its size", "program": "VASP 6.6.1, with our DFT code for the band gap and the permittivities, and pydefect 0.10.1 for the correction", "known_error": "This sort of defect wasn't checked systematically, but donors' levels deeper than 0.1 eV were 0.3 eV from measured ones on average, and anion vacancies' 0.5 eV."}, "notes": ["Where Zr has a partly filled d or f shell, its levels are less sure, since its structures and spins come from semilocal functionals, and a hybrid too can misplace such a shell.", "Only the nearest neighbours are listed, so longer bonds may be left out.", "In such a compound of W, HSE06's gap may be too wide as well as too narrow, and the levels' depths err with it.", "The remaining notes are on the crystal's structure and ground state.", "Nearly all the compounds of Fr from which the hull is built are copies of like elements' compounds, so a missing competing phase is likelier than usual.", "In a wide-gap oxide of Ti, V, Nb, Ta, Mo or W, the gap in r²SCAN is typically 0 to 15% below the measured edge of absorption, by our tests."], "caution": "Some of these results are doubtful; see the notes after them.", "structure": {"cell": {"a": 12.809, "b": 7.478, "c": 7.409, "beta": 124.93}, "sites": [["Fr", "4c", 0.1274, 0, 0.3775], ["Zr", "2a", 0, 0.5262, 0], ["W", "2b", 0, 0.4798, 0.5], ["W", "4c", 0.247, 0.735, 0.9796], ["O", "4c", 0.0617, 0.5257, 0.3288], ["O", "4c", 0.1214, 0.3238, 0.689], ["O", "4c", 0.1275, 0.6922, 0.6924], ["O", "4c", 0.1316, 0.3288, 0.0577], ["O", "4c", 0.1354, 0.718, 0.0659], ["O", "4c", 0.1901, 0.0125, 0.9399]], "relaxed_in": "r²SCAN", "starting_structure": "a guess, made by putting other elements into another crystal's structure, with its cell estimated from like compounds, by learned potentials and a fit to DFT's volumes"}, "values": {"host_band_gap_eV": 4.39, "stable_charges": null, "transition_levels": [{"charges": "+1/-2", "above_valence_band_eV": null, "below_conduction_band_eV": null}]}, "ground_state": {"method": "r²SCAN", "program": "our DFT code", "energy_above_hull_meV_per_atom": 0, "magnetic_order": "none"}, "notes_on_the_results": {"notes": ["Charges from +2 to −2 were calculated, in a supercell of 72 atoms whose images lie 10.5 Å apart. There, at one mean-value k-point, away from Γ, VASP relaxed 16 defect structures with PBEsol, and then, with r²SCAN, the best at each charge that the defect held. A relaxation stops, often at its first step in the second functional, once it is predicted to gain under 4 meV more in the first or 8 meV in the second, and that gain is counted. One that runs out of steps may have up to 50 meV left. The size correction (after Kumagai and Oba) uses a static permittivity of 19 to 26 by axis. Of two sites it is on the one that is lowest at a charge of −2, by 0.03 eV in PBEsol. Its other charges were started only there, and on another site its levels may differ.", "VASP then ran HSE06 on five of the defect's structures and on the perfect cell, with the atoms held. Those are the states that were stable in r²SCAN or might become so, with any other spin that lay lowest in PBEsol but that neither of the two could hold, and the hybrid hasn't tested any other charge. The valence-band top is the perfect cell's highest level, moved by r²SCAN's step from its k-point to the true top, and the gap of 4.4 eV is HSE06's by our DFT code. These values leave out spin–orbit coupling, which narrows the ground state's gap by 0.05 eV.", "The study in r²SCAN has these doubts. The closed shell at a charge of 0 came out unstable beside a stable open one, from whose structure it wasn't started. So a lower form or spin of it may have been missed, and its energy and levels aren't settled. The hybrid ran only on its structures, so a level beside a charge of 0 isn't settled here either.", "As the Fermi level rises through the gap, the defect's charge seems to go from +1 to −2. (+1/−2) isn't settled, and came out 1.38 eV above the valence-band top and 3.00 eV below the conduction-band bottom. It takes more than one electron at once (negative U), and there the charge 0 lies 0.19 eV higher and −1 lies 0.35 eV higher.", "Counting from the valence-band top, the study from r²SCAN's energies, in the same gap, has (+2/+1) at 0.44 eV; (+1/−2) at 1.34 eV. Not all of that study's levels are settled.", "At a charge of −2, it has 6 O at 2.03 to 2.19 Å, where W had 6 O at 1.79 to 2.16 Å. At a charge of +1, with one unpaired electron and 89% of the atoms' spin on two O, it has 7 O at 1.99 to 2.29 Å, where W had 6 O at 1.79 to 2.16 Å, and lies 0.7 Å off the site, and 2 O atoms have moved 0.9 to 1.0 Å off their sites, and two O have formed a bond of 1.36 Å.", "At a charge of +1, HSE06 leaves a force of 1.8 eV/Å, net of any in the perfect cell, on an atom, so that state might gain up to some tenths of an eV by relaxing."]}, "run_times": {"this_property": ["Our DFT code, r²SCAN single point (18 atoms, 3×3×3 k-mesh): 34 s on 4 vCPUs (Intel Xeon).", "Our DFT code, HSE06 single point with band energies (18 atoms, 16 k-points, bands at 2 k-points): 1.7 min on 16 vCPUs (Intel Xeon).", "Our DFT code, r²SCAN single point with band energies (18 atoms, 4×4×4 k-mesh, bands at 4 k-points): 93 s on 4 vCPUs (Intel Xeon).", "Our DFT code, r²SCAN DFPT Γ-point phonons, permittivity and Born charges with their ground state (18 atoms, 3×3×3 k-mesh, 4×4×4 k-mesh for the field's response in a reduced basis): 8.2 min on 16 vCPUs (AMD EPYC).", "pydefect, finite-size charge corrections, 21 runs: 1 to 4 s each on 4 vCPUs (AMD EPYC), summing to 48 s.", "Its runs, timed or not, include those on the perfect crystal, and the semilocal search for the defect's structures."]}}